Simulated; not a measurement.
{"formula": "CCl3F", "space_group": "Pbca", "property": "effective masses", "method": {"name": "r²SCAN+rVV10 without spin–orbit coupling or phonons, as the bare bands' conductivity masses, averaged over each edge's carriers at 300 K", "program": "The DFT code and BoltzTraP2 26.3.1"}, "notes": ["A carrier's mass is the harmonic mean over directions.", "The distance to the next band is the least at one k-point, among the states within 0.1 eV of the edge.", "Coordinates of k are in the reciprocal axes of the conventional cell.", "The remaining notes are on the crystal's structure and ground state.", "In a crystal of molecules, the gap in r²SCAN+rVV10 was typically 35 to 45% narrower than by G₀W₀ in our tests."], "values": {"electron_mass_mₑ": 3.5, "electron_masses_by_direction_mₑ": {"along a": 1.9, "along b": 3.2, "along c": 27}, "electron_density_of_states_mass_mₑ": 5.8, "effective_density_of_conduction_states_at_300_K_per_cm3": 3.5e+20, "conduction_bottom_at": "near k = (0.4, 0, 0)", "distance_to_the_next_conduction_band_eV": 0.0, "hole_mass_mₑ": 4.0, "hole_masses_by_direction_mₑ": {"along a": 2.6, "along b": 3.0, "along c": 30}, "hole_density_of_states_mass_mₑ": 8.8, "effective_density_of_valence_states_at_300_K_per_cm3": 6.6e+20, "valence_top_at": "near k = (0.4, 0, 0)", "distance_to_the_next_valence_band_eV": 0.0}, "structure": {"cell": {"a": 5.91, "b": 9.607, "c": 14.97}, "sites": [["C", "8c", 0.1069, 0.0838, 0.1436], ["Cl", "8c", 0.0274, 0.0754, 0.8307], ["Cl", "8c", 0.0624, 0.6842, 0.4298], ["Cl", "8c", 0.1241, 0.5542, 0.0957], ["F", "8c", 0.1353, 0.156, 0.2194]], "relaxed_in": "r²SCAN+rVV10", "starting_structure": "a calculated one from the Materials Project"}, "ground_state": {"method": "r²SCAN+rVV10", "program": "dft", "energy_above_hull_meV_per_atom": 20, "magnetic_order": "none"}, "notes_on_the_results": {"notes": ["Two bands meet at the valence top, to within 5 meV."], "on_the_method": {"known_error": "We have no test on crystals of molecules or on bands as narrow as its electrons' and holes', whose masses depend strongly on the functional, and whose real carriers often hop as small polarons."}}, "run_times": {"this_property": ["r²SCAN+rVV10 single point with band energies, 7 runs (40 atoms, 12 k-points): from 8 s (bands at 18 k-points) to 2.8 min (bands at 320 k-points) on 16 vCPUs, summing to 6.2 min.", "BoltzTraP2, band interpolation and Boltzmann transport (40 atoms, 22 bands, 448 irreducible k-points): 9 s on 4 vCPUs (Intel Xeon).", "Together these used 99 vCPU-minutes."]}}